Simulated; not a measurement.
{"formula": "EuCr2As2", "space_group": "I4/mmm", "property": "Bader charges", "method": {"name": "r²SCAN, with Bader's analysis of the density", "program": "our DFT code", "known_error": "In our tests on over 100 crystals, our DFT code's and VASP's mean charges of an element differed by 0.01 e in the median, and by about 0.3 e at most, in perchlorates, where our DFT code's match a calculation with all the electrons."}, "notes": ["A Bader charge is not an oxidation state: in a salt it's usually smaller, and in an alloy it also counts how the atoms share the space.", "Our own script averages the atoms' charges, and gives any maximum of the density on a bond between two like atoms of a non-metal or metalloid to those atoms.", "Electrons between the atoms, as in an electride, count as an atom's unless the density has a maximum there.", "The remaining notes are on the crystal's structure and ground state.", "r²SCAN puts Eu's filled 4f levels too high, which narrows the gap of a compound of divalent Eu or closes it, and its volume can be 5% too small.", "r²SCAN can give a metal moments that are too large, or that the real one lacks, and can choose the wrong order.", "r²SCAN's large moments on Cr made several metals' volumes over 5% too large in our tests."], "caution": "The crystal's structure or ground state is in some doubt; see the notes after the results.", "structure": {"cell": {"a": 4.045, "c": 12.203}, "sites": [["Eu", "2a", 0, 0, 0], ["Cr", "4d", 0, 0.5, 0.25], ["As", "4e", 0, 0, 0.3728]], "relaxed_in": "r²SCAN", "starting_structure": "a calculated one from the Materials Project"}, "values": {"mean_charges_e": {"Eu": 1.42, "Cr": 0.68, "As": -1.39}, "mean_basin_volumes_Å3": {"Eu": 20.3, "Cr": 13.5, "As": 26.3}}, "ground_state": {"method": "r²SCAN", "program": "our DFT code", "energy_above_hull_meV_per_atom": 0, "magnetic_order": "antiferromagnetic"}, "notes_on_the_results": {"notes": ["The remaining notes are on the crystal's structure and ground state.", "In its magnetic order, a distortion shifts atoms by up to 0.01 Å, which is averaged out in the structure that is given."]}, "run_times": {"this_property": ["Our DFT code, r²SCAN single point with Bader charges (10 atoms, 432 k-points, spin-polarised): 28 s on 16 vCPUs (AMD EPYC)."]}}